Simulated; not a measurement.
{"molecule": "EtCOMe", "what": "The cross section and rate for the ionisation of 2-butanone by electrons, with its polarisability, in the gas", "formula": "C4H8O", "smiles": "CCC(C)=O", "about": "Each species is calculated as one molecule in vacuum, in its lowest form found. Molecules are chosen to fill series, and some have never been made.", "series": ["The ions of aldehydes and ketones, in the gas"], "method": {"structure": "The lowest form found of the neutral, a singlet, from starts that the learned potential OrbMol-v2 proposed. It was relaxed in ωB97X-D3(BJ), in PySCF.", "cross_section": "The binary-encounter-Bethe (BEB) model of Kim and Rudd (Phys. Rev. A 50, 3954), a formula with no fitted constant, on the binding and kinetic energies of Hartree–Fock orbitals from PySCF 2.15.1. Those are in def2-TZVP. The level with the largest share (97%) of the orbital that ωB97X-D3(BJ)'s ion lacks is moved to ωB97M-V's vertical ionisation energy, as is any that lies above that, and the others keep Hartree–Fock's energies, which are often too deep. The rates depend strongly on those levels, so they're rougher than the peak. It's the total over all the ions that a collision gives, but leaves out excitation followed by autoionisation. Orbitals of like energies are listed together.", "on_G₀W₀'s_levels": "The same sum, on ωB97X-D3(BJ)'s orbitals in that basis, with their binding energies from PySCF's G₀W₀ (density-fitted, by analytic continuation), and with no level moved. Each estimates a band of the photoelectron spectrum, without spin–orbit coupling, though beyond about 20 eV a real band often breaks up into satellites. Levels that DFT puts deeper than 40 eV only keep DFT's energies, and are marked so. A level's make-up is Löwdin's, in the free atoms' orbitals.", "dipole_and_polarisability": "ωB97M-V without its VV10 term, in PySCF, with all electrons in x2c-TZVPPall and diffuse functions. The polarisability is the electronic part alone, from the dipole in small static fields."}, "checks_against_measurements": ["On 13 measured peak cross sections of main-group molecules (etchants, CO2 and halides of Si, Ga, Ge and Sn), BEB on Hartree–Fock's levels is off by a mean of 1.54 Å² (20.6%), and it misses the limits that were set beforehand (20% in values, 50% in their differences, and 85% of those with the right sign). Its mean signed error is -9.8%, and its largest is 3.71 Å². Its differences between related molecules are 38% off, and 10 of the 11 that are clearly not zero have the right sign. On those 13, BEB on G₀W₀'s levels is off by 22.7%, and misses the limits too. On 7 more (alcohols, oxides of nitrogen and C2H2), which are too few to judge, the two are off by 12.5% and 20.6%, or 16.1% and 19.5% with a rough value for SiMe4.", "The rates, and the cross sections away from the peak, aren't checked.", "On 240 measured photoelectron bands up to 20 eV, of 50 small closed-shell molecules with no metal (matched in order), G₀W₀ is off by a mean of 0.24 eV (1.6%) and at most 1.0 eV, which passes the limit of 3% that was set beforehand. On 58 measured first bands of closed shells, many with heavy atoms, G₀W₀ is off by a mean of 0.15 eV (1.3%) and at most 0.5 eV, which passes the limit of 3% that was set beforehand. Radicals' aren't checked.", "On 16 measured polarisabilities (of hydrides, halides, three metallocenes and OsO4), ωB97M-V is off by a mean of 0.31 Å³ (3.6%), which passes the limit of 6% that was set beforehand, as do its trends. Its mean signed error is -2.2%, and its largest is 0.93 Å³. Its differences between related molecules are 11% off, and 23 of the 23 that are clearly not zero have the right sign."], "vertical_ionisation_energy_eV": {"ωB97M-V": 9.53, "PBE0-D3(BJ)": 9.39, "r²SCAN-D4": 9.27, "B2GP-PLYP-D3(BJ)": 9.64, "CCSD(T)": 9.67}, "Hartree–Fock_orbitals_[binding_eV,kinetic_eV,electrons]": [[11.1, 56.8, 2, "moved to the ionisation energy"], [13.1, 41.3, 2], [13.8, 33.5, 4], [14.1, 36.5, 2], [15.5, 31.7, 2], [15.8, 26.7, 2], [16.9, 46.2, 2], [17.3, 25.5, 2], [17.8, 36.5, 2], [19.9, 50.0, 2], [23.8, 36.2, 2], [27.1, 36.3, 2], [28.9, 38.4, 2], [37.7, 71.7, 2], [306.3, 435.9, 8], [559.0, 794.4, 2]], "BEB_cross_section_Å²": {"10 eV": 0.0458, "12 eV": 0.255, "15 eV": 0.834, "20 eV": 2.99, "30 eV": 6.7, "50 eV": 10.1, "70 eV": 11.1, "100 eV": 11.0, "200 eV": 8.97, "500 eV": 5.36, "1000 eV": 3.28}, "its_peak": {"eV": 82, "Å²": 11.1}, "BEB_rate_coefficient_for_Maxwellian_electrons_m³_per_s": {"kT = 2 eV": {"value": 1.6e-16, "with_the_methods'_highest_and_lowest_ionisation_energies": [1.5e-16, 1.8e-16]}, "kT = 3 eV": {"value": 1.4e-15, "with_the_methods'_highest_and_lowest_ionisation_energies": [1.4e-15, 1.5e-15]}, "kT = 5 eV": {"value": 1.1e-14, "with_the_methods'_highest_and_lowest_ionisation_energies": [1.1e-14, 1.1e-14]}, "kT = 10 eV": {"value": 6.5e-14, "with_the_methods'_highest_and_lowest_ionisation_energies": [6.5e-14, 6.6e-14]}}, "on_G₀W₀'s_levels": {"G₀W₀_levels_[binding_eV,kinetic_eV,electrons,make-up]": [[9.8, 60.5, 2, "68% O 2p, 26% C 2p"], [12.6, 37.9, 2, "38% C 2p, 33% H 1s"], [13.2, 37.1, 6, "57% C 2p, 26% H 1s"], [14.5, 37.1, 2, "51% C 2p, 27% H 1s"], [15.0, 27.5, 2, "61% C 2p, 32% H 1s"], [15.4, 44.9, 2, "45% C 2p, 28% O 2p"], [16.3, 27.0, 2, "65% C 2p, 22% H 1s"], [16.3, 34.4, 2, "62% C 2p"], [17.9, 47.3, 2, "34% C 2p"], [21.3, 36.9, 2, "40% C 2s, 31% H 1s"], [23.9, 37.1, 2, "50% C 2s, 26% H 1s"], [25.2, 39.5, 2, "56% C 2s, 21% H 1s"], [32.0, 72.1, 2, "54% O 2s, 21% C 2s"], [280.2, 435.5, 8, "99% C 1s", "DFT's"], [522.5, 793.8, 2, "100% O 1s", "DFT's"]], "BEB_cross_section_Å²": {"10 eV": 0.0145, "12 eV": 0.199, "15 eV": 1.0, "20 eV": 3.6, "30 eV": 7.7, "50 eV": 11.3, "70 eV": 12.2, "100 eV": 12.1, "200 eV": 9.76, "500 eV": 5.8, "1000 eV": 3.53}, "its_peak": {"eV": 79, "Å²": 12.3}, "BEB_rate_coefficient_for_Maxwellian_electrons_m³_per_s": {"kT = 2 eV": 1.7e-16, "kT = 3 eV": 1.6e-15, "kT = 5 eV": 1.3e-14, "kT = 10 eV": 7.5e-14}, "agreement": "Its first level, at 9.83 eV, is 3% above ωB97M-V's vertical ionisation energy. Its peak is 10% above that on Hartree–Fock's levels, and its rate at kT = 3 eV is 13% above theirs."}, "in_ωB97M-V": {"dipole_moment_D": 2.92, "mean_polarisability_Å³": 8.09}, "atoms_in_ωB97X-D3(BJ)_Å": "C 0.000 0.000 0.000; C 1.374 -0.623 -0.203; C 2.527 0.293 0.177; C 3.919 -0.303 0.087; O 2.346 1.436 0.538; H -0.106 0.917 -0.597; H -0.795 -0.702 -0.294; H -0.153 0.279 1.053; H 1.529 -0.920 -1.256; H 1.485 -1.558 0.376; H 4.033 -1.085 0.856; H 4.075 -0.785 -0.891; H 4.674 0.477 0.248", "run_times": ["ωB97X-D3(BJ) relaxations of a neutral species, with its vibrations, and its single points in four functionals and with spin–orbit coupling, and its ions at that structure, its Hartree–Fock orbitals and its dipole in small fields, in PySCF (13 atoms): 347 s on 4 vCPUs (AMD EPYC).", "ωB97X-D3(BJ) single points of a neutral and its cation, with the neutral's Hartree–Fock orbitals and G0W0 levels, in PySCF (13 atoms): 38 s on 4 vCPUs (AMD EPYC)."]}